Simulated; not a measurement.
{"formula": "VPd5Pt4", "space_group": "C2/m", "property": "Bader charges", "method": {"name": "r²SCAN, with Bader's analysis of the density", "program": "our DFT code", "known_error": "In our tests on over 100 crystals, our DFT code's and VASP's mean charges of an element differed by 0.01 e in the median, and by about 0.3 e at most, in perchlorates, where our DFT code's match a calculation with all the electrons."}, "notes": ["Sites are numbered by element in the order of the structure's list, and are given only where an element's atoms differ by 0.05 e or more.", "A Bader charge is not an oxidation state: in a salt it's usually smaller, and in an alloy it also counts how the atoms share the space.", "Our own script averages the atoms' charges, and gives any maximum of the density on a bond between two like atoms of a non-metal or metalloid to those atoms.", "Electrons between the atoms, as in an electride, count as an atom's unless the density has a maximum there.", "The values leave out spin–orbit coupling.", "The remaining notes are on the crystal's structure and ground state.", "r²SCAN can give a metal moments that are too large, or that the real one lacks, and can choose the wrong order."], "structure": {"cell": {"a": 14.314, "b": 2.757, "c": 7.816, "beta": 105.32}, "sites": [["V", "2a", 0, 0, 0], ["Pd", "2c", 0, 0, 0.5], ["Pd", "4i", 0.1988, 0, 0.6008], ["Pd", "4i", 0.4042, 0, 0.1931], ["Pt", "4i", 0.1986, 0, 0.097], ["Pt", "4i", 0.4016, 0, 0.711]], "relaxed_in": "r²SCAN", "starting_structure": "a calculated one from the Alexandria database"}, "values": {"mean_charges_e": {"V": 1.3, "Pd": -0.03, "Pt": -0.28}, "charges_of_unlike_sites_e": {"Pd1": 0.03, "Pd2": 0.03, "Pd3": -0.12, "Pt1": -0.2, "Pt2": -0.37}, "mean_basin_volumes_Å3": {"V": 9.5, "Pd": 14.7, "Pt": 16.4}}, "ground_state": {"method": "r²SCAN", "program": "our DFT code", "energy_above_hull_meV_per_atom": 17, "magnetic_order": "antiferromagnetic"}, "run_times": {"this_property": ["Our DFT code, r²SCAN single point with Bader charges (20 atoms, 315 k-points, spin-polarised): 4.5 min on 16 vCPUs (AMD EPYC)."]}}